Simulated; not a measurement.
{"formula": "RbY(TeO3)2", "space_group": "Pnma", "property": "each d shell's own U and V, and the gap and moments with them", "method": {"name": "linear response for U and V in r²SCAN, starting from the crystal as relaxed in r²SCAN", "program": "dft", "settings": {"element": "Y"}, "run_in": "r²SCAN+U+V", "as_run": ["The DFT code calculated U and V by linear response in r²SCAN, without spin and with no atom moved, and repeated that until they were self-consistent."], "by_quantity": ["band gap: r²SCAN with its own U and V"], "in_general": "U, the repulsion within a d shell, and V, that with the ligands' p shells, come from their occupations' response to shifted levels, self-consistently in r²SCAN, on the ground state's structure and magnetic order. A U belongs to its functional and orbitals, here the 2+ ions'. Gaps missed measured ones by 0.4 eV on average in chlorides, bromides and chalcogenides, and 1 in oxides. MnF₂'s is over 3 eV too narrow. The DFT code calculates the states, their responses and each U and V. Our own scripts take means, gaps and orbitals' shares from its outputs, and the middle of any V that it gives only as a range.", "caveats": ["U and V are calculated, but the orbitals on which they act were chosen here partly for giving gaps nearer to some measured ones, perhaps including this crystal's."]}, "notes": ["The DFT code calculated U and V by linear response in r²SCAN, without spin and with no atom moved, and repeated that until they were self-consistent."], "values": {"mean_U_by_linear_response_in_r²SCAN_in_eV": 3.22, "mean_V_to_the_ligands_by_linear_response_in_r²SCAN_in_eV": 1.13, "band_gap_by_r²SCAN+U+V_in_eV": 3.5, "band_gap_by_r²SCAN+U_with_its_own_U_and_no_V_in_eV": 3.51, "largest_moment_of_an_atom_by_r²SCAN+U+V_in_μB": 0}, "structure": {"cell": {"a": 13.821, "b": 6.062, "c": 8.679}, "sites": [["Rb", "4c", 0.1338, 0.25, 0.0045], ["Y", "4c", 0.4073, 0.25, 0.7875], ["Te", "4c", 0.1954, 0.25, 0.506], ["Te", "4c", 0.4232, 0.25, 0.2165], ["O", "4c", 0.3273, 0.25, 0.5571], ["O", "4c", 0.4778, 0.25, 0.0203], ["O", "8d", 0.0081, 0.5143, 0.8003], ["O", "8d", 0.1985, 0.0131, 0.3691]], "relaxed_in": "r²SCAN", "starting_structure": "a measured one from the Crystallography Open Database"}, "notes_on_the_results": {"notes": ["U: Y 3.22 eV. V: Y–O 1.01 eV at 2.24 Å and 1.09 to 1.14 eV at 2.28 Å, with 1.22 eV at lengths between.", "Raising the d levels of one Y atom drives electrons out of its shell at 0.146 per eV with the potential held, and at 0.107 once the other electrons have responded. U is roughly the difference of those two rates' reciprocals.", "Occupations of the natural d orbitals, out of 1: Y, 1.12 electrons, 0.17 × 2, 0.07 × 3 of each spin.", "Band gap: U and V give 3.50 eV, the same U alone gives 3.51 eV, and plain r²SCAN gives 3.50 eV.", "Within 0.3 eV of the k-mesh's band edges, the valence band is 73% O p, 11% Te p and 16% other orbitals, and the conduction band 54% Te p, 26% O p, 3% Y d and 16% other orbitals. Here d is counted on the 2+ ions' orbitals, and the other orbitals are all the rest, such as s bands and the other cations' empty shells."]}, "run_times": {"this_calculation": ["r²SCAN+U+V self-consistent Hubbard parameters by DFPT with ground states and bands (40 atoms, 4 k-points, 4-point q-mesh): 27 min on 32 vCPUs (Intel Xeon)."]}}